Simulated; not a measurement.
{"property": "XPS core-level shifts at a defect", "host": "monoclinic HfO₂", "formula": "HfO2", "space_group": "P2_1/c", "defect": "C on a site of O next to Lu on a site of Hf", "symbol": "C_O–Lu_Hf(+3)", "charge": 3, "series": ["Core-level shifts of C in monoclinic HfO₂", "Core-level shifts of Lu in monoclinic HfO₂", "Core-level shifts of the host's atoms around a guest on a site of O next to Lu on a site of Hf in monoclinic HfO₂"], "method": "Every value is calculated by DFT, and not measured, in the plane-wave PAW program VASP 6.6.1. The cell has 144 sites, on a lattice from r²SCAN in our DFT code, with one mean-value k-point, a cutoff of 410 eV, a finer grid for the density than usual and the PAW files C, Hf_sv_GW, Lu and O. The start is the lowest state of this charge in an earlier search of many sites, shapes and spins, in r²SCAN and HSE06. Its relaxation is in the meta-GGA r²SCAN, as a closed shell. That state's bonds, charges and core levels are used to choose at most three atoms, within 5.5 Å of the defect. On that structure, r²SCAN, the screened hybrid HSE06 and the GGA PBEsol give each one's binding energy as the difference of two total energies (ΔSCF), without and with a whole core hole. Its electron leaves the cell, the valence electrons relax, and the atoms and the other core electrons are held. The hole has no spin, and there is no spin–orbit coupling. Such an energy holds a constant of the PAW file, so only its shift is given, from a reference in the same supercell. Our own code aligns each cell with the perfect one by its far atoms' core levels, and takes out the potential of a charged defect's images, as Kumagai and Oba's point charges (Phys. Rev. B 89, 195205) in the crystal's calculated static permittivity. Bader charges are from critic2, with the smooth valence density summed in the whole density's basins, so they can differ from all-electron ones. The warm-ups start from neutral atoms' density, which in a charged cell draws a harmless warning from VASP's mixer (BRMIX).", "definitions": "A positive shift is to a higher binding energy. It's that between two peaks of one sample, with one Fermi level, in the limit of few defects. A defect that moves the Fermi level also moves all the peaks together, which isn't counted. A charged defect's own potential is counted, with no screening by free carriers or by a nearby defect of the other sign. The initial-state part is from the Kohn–Sham core level in the ground state, and the screening part is the rest, which is negative where the electrons screen the hole better than at the reference. The final state is the one that an SCF with a closed shell reached, and there are no satellites, widths or intensities. Few atoms lie beside a dilute defect, so a shift doesn't show that its peak could be seen. A small v is a vacancy.", "lab_check": "This method missed its lab check, whose mark was a mean miss of 25%. On 36 shifts of a host's atom with one or two known bonds changed, r²SCAN's mean miss was 0.63 eV, or 56% of the measured shifts' mean size (59% in HSE06 and 52% in PBEsol). Of the 34 that were measured at 0.3 eV or more, it gave 33 the right sign and 1 almost no shift, but it gave the smaller shift of Si–H in silicon the wrong sign. All are lines of O, C, Si, Ge or As, so no metal's line was checked, and none was measured at a lone defect in a bulk crystal. They are of the same bond at a surface, at an interface or in a film, where its strain, screening and charge differ. Our shift was too large in 13 of the 14 where our defect was charged (mostly O–H), and too small in 15 of the 22 where it was neutral. On 6 shifts between two forms of a guest, mostly in heavily doped or implanted samples, r²SCAN's mean miss was 2.55 eV (89%), with every sign right. Most of that miss is from two shifts in SiO₂ between forms of opposite charge, which it made about 2.5 times too large.", "known_error": "In our tests in r²SCAN, a cell about twice as large moved 35 shifts at 16 charged defects by a mean 0.02 eV (1.5% of their mean size) and at most 0.08, and 12 shifts at 6 neutral ones by a mean 0.04 eV (6%) and at most 0.15, at a deep defect in silicon. A cutoff of 600 eV with harder PAW files for the light elements moved 20 shifts by a mean 0.01 eV (0.7%). Like atoms' core levels in the perfect cells differ by up to 0.04 eV, and mostly by under 0.01, so a shift of under 0.1 eV means little. Searching 61 defects again, with three times the random moves, found a lower state at 7 of their 183 stable charges (4%).", "lines": [{"line": "C 1s", "atom": "C1", "which": "the defect's own C", "neighbours_in_r²SCAN": "2 O at 1.32 to 1.33 Å and 2 Hf at 2.39 to 2.65 Å", "Bader_charge_in_r²SCAN_e": 1.16, "against": "the line of C_i(+4) in the same crystal", "note": "With the hole the lowest empty level lies only 0.12 eV in r²SCAN and 0.10 eV in PBEsol above the highest filled one, at this k-point. So some charge may have fallen towards that hole, or another final state may lie close by, and this shift is less sure.", "shift_eV": {"r²SCAN": -3.35, "HSE06": -2.98, "PBEsol": -3.26}, "agreement_between_methods": "The three methods agree on the sign. They span 0.37 eV, or 12% of their mean size.", "parts_in_r²SCAN_eV": {"initial_state": -2.87, "screening": -0.48}, "alignment_and_images_included_in_r²SCAN_eV": -0.31, "reference_sites_in_r²SCAN": [{"neighbours": "4 O at 1.39 to 1.43 Å and 4 Hf at 2.61 to 2.81 Å", "Bader_charge_e": 2.1}]}, {"line": "Lu 4d", "atom": "Lu2", "which": "the defect's own Lu", "neighbours_in_r²SCAN": "6 O at 2.11 to 2.29 Å", "Bader_charge_in_r²SCAN_e": 2.19, "against": "the line of Lu_Hf(-1) in the same crystal", "shift_eV": {"r²SCAN": 1.1, "HSE06": 1.13, "PBEsol": 1.06}, "agreement_between_methods": "The three methods agree on the sign. They span 0.07 eV, or 6% of their mean size.", "parts_in_r²SCAN_eV": {"initial_state": 1.13, "screening": -0.03}, "alignment_and_images_included_in_r²SCAN_eV": 0.73, "reference_sites_in_r²SCAN": [{"neighbours": "7 O at 2.14 to 2.33 Å", "Bader_charge_e": 2.2}]}, {"line": "O 1s", "atom": "O9", "which": "the O whose bonds the defect changes most, or one of several such, which is on or near a site of its own, 2.2 Å from the nearest part of the defect", "neighbours_in_r²SCAN": "3 Hf at 2.13 to 2.25 Å and 1 Lu at 2.21 Å", "Bader_charge_in_r²SCAN_e": -1.36, "against": "the line of O on the same kind of site in the perfect crystal", "shift_eV": {"r²SCAN": 0.79, "HSE06": 0.79, "PBEsol": 0.79}, "shift_from_the_mean_line_of_all_its_sites_eV": {"r²SCAN": 1.04, "HSE06": 1.05, "PBEsol": 1.02}, "agreement_between_methods": "The three methods agree on the sign. They span 0.00 eV, or 0% of their mean size.", "parts_in_r²SCAN_eV": {"initial_state": 0.78, "screening": 0.01}, "alignment_and_images_included_in_r²SCAN_eV": 0.45, "reference_sites_in_r²SCAN": [{"is_this_atom's": true, "share": 0.5, "neighbours": "4 Hf at 2.14 to 2.25 Å", "Bader_charge_e": -1.36, "shift_from_the_mean_eV": 0.24}, {"share": 0.5, "neighbours": "3 Hf at 2.04 to 2.14 Å", "Bader_charge_e": -1.3, "shift_from_the_mean_eV": -0.24}]}], "structure_in_r²SCAN": {"shape": "One C lies between the sites, with 2 O at 1.32 to 1.33 Å and 2 Hf at 2.39 to 2.65 Å. One Lu lies on a 7-fold site of Hf, with 6 O at 2.11 to 2.29 Å. A 3-fold site of O is empty, 4.44 Å from the C and 2.25 Å from the Lu. Those two atoms are 3.10 Å apart. The empty site of O is of kind 2 of 2, which has 3 Hf at 2.04 to 2.14 Å in the perfect crystal.", "largest_force_eV_per_Å": 0.03, "triplet_above_the_closed_shell_at_this_structure_and_k_point_eV": 2.62, "nearest_and_most_shifted_atoms": {"columns": "atom, x, y and z (Å from the defect's middle), Bader charge (e), and initial-state shift (eV; C 1s, Hf 4f, Lu 4d and O 1s) from its own site in the perfect crystal, or for one of the defect's own atoms from its reference", "rows": ["C1 -2.361 -0.431 -0.442 +1.16 -2.87", "Lu2 0.552 -0.628 0.614 +2.19 +1.13", "O3 -2.729 -1.338 0.437 -1.31 +3.26", "O4 -3.070 0.683 -0.252 -1.32 +3.16", "O5 -0.058 0.754 -0.984 -1.36 +0.74", "O6 2.488 -1.454 0.755 -1.32 +0.26", "O7 -0.055 -2.032 -0.933 -1.35 +0.28", "O8 1.461 0.328 2.364 -1.32 +0.39", "O9 -0.688 -2.065 1.742 -1.36 +0.78", "O10 -1.040 0.705 1.584 -1.36 +0.43", "Hf11 3.772 2.229 0.133 +2.60 +0.67", "Hf12 1.093 1.816 -2.252 +2.62 +0.38", "Hf13 -1.164 -0.883 -2.462 +2.64 +0.49", "O14 2.801 2.729 -1.660 -1.32 +0.81", "O15 -2.846 0.255 -2.829 -1.28 +0.50", "O16 -2.300 -2.522 -1.904 -1.27 +0.25", "Hf17 -4.784 -0.480 0.622 +2.63 +0.87", "Hf18 -1.388 2.217 0.122 +2.65 +0.80", "O19 -5.531 0.628 -1.042 -1.35 +0.79", "O20 -5.563 -2.002 1.754 -1.34 +0.76"]}, "references": {"C_i(+4)": "One C lies between the sites, with 4 O at 1.39 to 1.43 Å and 4 Hf at 2.61 to 2.81 Å. Of the host's other atoms, these have drawn apart: Hf–O from 2.14 to 2.90 Å, O–Hf from 2.16 to 2.97 Å and Hf–O from 2.14 to 2.81 Å.", "Lu_Hf(-1)": "One Lu lies on a 7-fold site of Hf, with 7 O at 2.14 to 2.33 Å."}, "primitive_cell_Å": ["5.1136 0.0000 -0.0068", "0.0000 5.1816 0.0000", "-0.8647 0.0000 5.2237"], "supercell_matrix": [[-1, 2, -1], [1, 2, 1], [2, -1, -1]], "nearest_image_Å": 12.4}, "run_times": ["r²SCAN relaxation in VASP, with core levels and a triplet's single point, 3 runs (144 to 145 atoms): 810 to 1,594 s each on 16 vCPUs (AMD EPYC, Intel Xeon).", "r²SCAN relaxation of the perfect cell in VASP, with core levels (144 atoms): 401 s on 16 vCPUs (AMD EPYC).", "r²SCAN single point in VASP, and its Bader charges in critic2, 4 runs (144 to 145 atoms): 420 to 600 s each on 16 vCPUs (AMD EPYC).", "r²SCAN single points without a core hole and with each, in VASP, from a semilocal warm-up, 4 runs (144 to 145 atoms): 371 to 2,670 s each on 16 vCPUs (AMD EPYC, Intel Xeon).", "HSE06 single point without a core hole, in VASP, from a semilocal warm-up, 4 runs (144 to 145 atoms): 1,545 to 2,486 s each on 16 vCPUs (AMD EPYC).", "HSE06 single point with a core hole, in VASP, from a semilocal warm-up, 7 runs (144 to 145 atoms): 1,078 to 2,317 s each on 16 vCPUs (AMD EPYC, Intel Xeon).", "PBEsol single points without a core hole and with each, in VASP, from a semilocal warm-up, 4 runs (144 to 145 atoms): 246 to 797 s each on 16 vCPUs (AMD EPYC, Intel Xeon).", "PBEsol single point without a core hole, in VASP, from a semilocal warm-up (144 atoms): 178 s on 16 vCPUs (AMD EPYC)."]}